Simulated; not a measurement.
{"formula": "BaTiO3", "space_group": "P4mm", "property": "a dopant's or impurity's charge states, levels and formation energy", "of": {"defect": "Rh on Ba's site"}, "series": ["Guests on Ba's site in BaTiO3 (P4mm)", "Rh on Ba's site in different crystals"], "results": {"r²SCAN": {"method": {"name": "r²SCAN supercell at one k-point, searched from several starting structures in PBEsol, corrected for its size, and set against HSE06's band edges, with the energies of the states that are stable or nearly so from a larger supercell of 130 atoms", "program": "VASP 6.6.1 for the supercells and the alignment of the band edges, and our DFT code for the host's permittivities, gap in HSE06 and competing phases, with our own scripts for the search, the relaxations and the size correction", "known_error": "As it's run here, against 33 measured levels of 4d and 5d metals on a site (21 in Si or Ge), this method was 0.18 eV off on average, or 14% of the gap (35% at worst), and mostly too high, where guessing mid-gap is 26% off. Any that it didn't find in the gap (5) count as at its edge. That passed our mark. The tests of the method as it's run here weren't blind: the calculation, and our rules for which values count, were refined after results on those cases had been seen, though nothing was fitted to them. Formation energies were checked only for 8 interstitial 3d metals in Si, and were 0.43 eV (16%) from measured ones on average, and mostly too low.", "formation_energies": "They are VASP's, all raised by 0.05 eV, which is our DFT code's difference from it on single points at a charge of +1, each with its own elements. That is because VASP's PAW files here are lighter. At a charge of +3 the shifted energy still lies about 0.12 eV above our DFT code's."}, "values": {"host_band_gap_in_HSE06_eV": 3.31, "stable_charges": [3, 2, 1, 0, -1], "further_charges_may_be_stable": true, "transition_levels": [{"charges": "+3/+2", "above_valence_band_eV": 0.58, "below_conduction_band_eV": 2.72}, {"charges": "+2/+1", "above_valence_band_eV": 0.88, "below_conduction_band_eV": 2.43}, {"charges": "+1/0", "below_conduction_band_eV": 1.18}, {"charges": "0/-1", "above_valence_band_eV": 2.46, "below_conduction_band_eV": 0.85}], "formation_energy_with_fermi_level_at_valence_band_top_eV": {"+3": -1.28, "+2": -0.69, "+1": 0.18, "0": 2.31, "-1": 4.77}, "formation_energy_with_fermi_level_in_mid_gap_eV": 1.84, "growth_for_these_energies": {"favours_the_defect": "most", "chemical_potentials_from_elements_at_0_K_eV": {"Rh": 0.0, "Ba": -5.35}, "in_equilibrium_with": ["elemental Rh", "solid Ba₃Rh₁₄O₂₈ from the Materials Project", "solid Ba₄Ti₁₃O₃₀ from the Materials Project"]}, "unpaired_electrons": {"+3": 0, "+2": 1, "+1": 0, "0": 1, "-1": 0}}, "bader_charges": {"method": "Bader's partition of r²SCAN's density in our DFT code, on VASP's structures and spins, in units of e. They are usually much smaller than formal charges.", "by_the_cell's_charge": {"+3": {"guest": 1.64, "atom_that_it_replaces": 1.57, "nearest_neighbours": [{"element": "O", "count": 5, "mean_charge": -1.05, "in_the_perfect_crystal": -1.3}]}, "+2": {"guest": 1.55, "atom_that_it_replaces": 1.57, "nearest_neighbours": [{"element": "O", "count": 5, "mean_charge": -1.13, "in_the_perfect_crystal": -1.29}]}, "+1": {"guest": 1.29, "atom_that_it_replaces": 1.57, "nearest_neighbours": [{"element": "O", "count": 5, "mean_charge": -1.18, "in_the_perfect_crystal": -1.29}]}, "0": {"guest": 0.94, "atom_that_it_replaces": 1.57, "nearest_neighbours": [{"element": "O", "count": 4, "mean_charge": -1.22, "in_the_perfect_crystal": -1.3}]}, "−1": {"guest": 0.6, "atom_that_it_replaces": 1.57, "nearest_neighbours": [{"element": "O", "count": 4, "mean_charge": -1.23, "in_the_perfect_crystal": -1.3}]}}}, "second_code": {"method": "Our DFT code repeated the stable states in r²SCAN as single points on VASP's structures and spins, with its own PAW files and its own energies of the elements. It then searched each for a lower electronic state, with the spin free and the atoms held. The structures, the band edges, any change in a larger supercell and any hydrogen-like estimate are taken from the first calculation, so those aren't checked.", "levels_above_valence_band": {"(+3/+2)": {"VASP_eV": 0.58, "dft_eV": 0.61, "difference_as_percent_of_the_gap": 0.9}, "(+2/+1)": {"VASP_eV": 0.88, "dft_eV": 0.97, "difference_as_percent_of_the_gap": 2.9}, "(+1/0)": {"dft_eV": 2.07, "difference_as_percent_of_the_gap": -1.6}, "(0/−1)": {"VASP_eV": 2.46, "dft_eV": 2.46, "difference_as_percent_of_the_gap": 0.2}}, "formation_energy_from_the_elements_in_mid_gap": {"VASP_eV": 7.14, "dft_eV": 7.19, "difference_as_percent": 0.8}, "search_by_charge": {"+3": "It found no state more than 0.05 eV lower.", "+2": "It found no state more than 0.05 eV lower.", "+1": "It found no state more than 0.05 eV lower.", "0": "It found no state more than 0.05 eV lower.", "−1": "It found no state more than 0.05 eV lower."}}, "g0w0": {"method": "Our DFT code ran G₀W₀ from r²SCAN, without spin–orbit coupling, on the host's own cell, with a k-mesh of 4×4×4, and on the defect's closed shells, with the supercell's 60 sites and one k-point. A closed shell's quasiparticle gives the level with the atoms held, and our own code corrects that for the cell's size, taking its charge as a point. VASP's energy of the relaxation that follows is added where an electron leaves, and subtracted where one arrives. A level that takes several electrons at once is the mean of its steps. These levels weren't converged in the cell's size or checked against measurements, and a d or f level can depend strongly on the functional from which G₀W₀ starts.", "host's_gap_eV": 3.32, "levels": {"(+3/+2)": {"r²SCAN's_level_as_percent_of_HSE06's_gap": 18, "G₀W₀'s_level_above_its_valence_band_eV": 0.36, "as_percent_of_its_gap": 11, "steps": [{"from_charge": 3, "to_charge": 2, "G₀W₀'s_level_with_the_atoms_held_eV": 1.41, "r²SCAN's_relaxation_energy_eV": 1.05, "change_in_a_larger_supercell_eV": 0.01}]}, "(+2/+1)": {"r²SCAN's_level_as_percent_of_HSE06's_gap": 27, "doubt": "Our DFT code warned of this quasiparticle, or it mixes several of r²SCAN's orbitals.", "G₀W₀'s_level_above_its_valence_band_eV": 0.57, "as_percent_of_its_gap": 17, "steps": [{"from_charge": 1, "to_charge": 2, "G₀W₀'s_level_with_the_atoms_held_eV": -0.09, "r²SCAN's_relaxation_energy_eV": 0.62, "change_in_a_larger_supercell_eV": 0.03}]}, "(+1/0)": {"r²SCAN's_level_as_percent_of_HSE06's_gap": 64, "G₀W₀'s_level_above_its_valence_band_eV": 2.1, "as_percent_of_its_gap": 63, "steps": [{"from_charge": 1, "to_charge": 0, "G₀W₀'s_level_with_the_atoms_held_eV": 3.28, "r²SCAN's_relaxation_energy_eV": 1.16, "change_in_a_larger_supercell_eV": -0.02}]}, "(0/−1)": {"r²SCAN's_level_as_percent_of_HSE06's_gap": 74, "doubt": "Our DFT code warned of this quasiparticle, or it mixes several of r²SCAN's orbitals.", "G₀W₀'s_level_above_its_valence_band_eV": 2.44, "as_percent_of_its_gap": 73, "steps": [{"from_charge": -1, "to_charge": 0, "G₀W₀'s_level_with_the_atoms_held_eV": 1.43, "r²SCAN's_relaxation_energy_eV": 0.99, "change_in_a_larger_supercell_eV": 0.02}]}}}}, "HSE06": {"method": {"name": "HSE06 supercell at one k-point, with the atoms relaxed from where r²SCAN left them after a search in PBEsol, and also from where the other hybrid did, and corrected for its size, with r²SCAN's changes of energy in a larger supercell of 130 atoms", "program": "Our DFT code, after the semilocal runs in VASP 6.6.1, with our own scripts for the search, the relaxations and the size correction", "known_error": "As it's run here, against 33 measured levels of 4d and 5d metals on a site (21 in Si or Ge), this method was 0.12 eV off on average, or 10% of the gap (32% at worst), and mostly too high, where guessing mid-gap is 26% off. Any that it didn't find in the gap (6) count as at its edge. That passed our mark. The tests of the method as it's run here weren't blind: the calculation, and our rules for which values count, were refined after results on those cases had been seen, though nothing was fitted to them."}, "values": {"host_band_gap_eV": 3.35, "stable_charges": [3, 2, 1, 0, -1], "transition_levels": [{"charges": "+3/+2", "above_valence_band_eV": 0.29, "below_conduction_band_eV": 3.06}, {"charges": "+2/+1", "above_valence_band_eV": 0.69, "below_conduction_band_eV": 2.65}, {"charges": "+1/0", "above_valence_band_eV": 1.86, "below_conduction_band_eV": 1.49}, {"charges": "0/-1", "above_valence_band_eV": 2.52, "below_conduction_band_eV": 0.83}], "capture_of_a_carrier": {"charge_before": 0, "captures": "hole", "zero_phonon_line_eV": 1.86, "relaxation_energy_eV": 1.79, "mean_phonon_energy_meV": null, "huang_rhys_factor": null, "classical_barrier_to_nonradiative_capture_eV": null, "emission_peak_if_radiative_eV": null, "emission_width_at_300_K_eV": null}}}, "DD-RSH-CAM": {"method": {"name": "DD-RSH-CAM supercell at one k-point, with the atoms relaxed from where r²SCAN left them after a search in PBEsol, and corrected for its size, with r²SCAN's changes of energy in a larger supercell of 130 atoms", "program": "Our DFT code, after the semilocal runs in VASP 6.6.1, with our own scripts for the search, the relaxations and the size correction", "known_error": "As it's run here, against 31 measured levels of 4d and 5d metals on a site (21 in Si or Ge), this method was 0.17 eV off on average, or 13% of the gap (32% at worst), and mostly too high, where guessing mid-gap is 25% off. Any that it didn't find in the gap (6) count as at its edge. That passed our mark. It gave no value for 2 more. The tests of the method as it's run here weren't blind: the calculation, and our rules for which values count, were refined after results on those cases had been seen, though nothing was fitted to them."}, "values": {"host_band_gap_eV": 4.31, "stable_charges": [3, 2, 1, 0, -1], "further_charges_may_be_stable": true, "transition_levels": [{"charges": "+3/+2", "above_valence_band_eV": 0.77, "below_conduction_band_eV": 3.55}, {"charges": "+2/+1", "above_valence_band_eV": 1.12, "below_conduction_band_eV": 3.19}, {"charges": "+1/0", "above_valence_band_eV": 2.19}, {"charges": "0/-1", "above_valence_band_eV": 3.25, "below_conduction_band_eV": 1.06}], "capture_of_a_carrier": {"charge_before": 0, "captures": "hole", "zero_phonon_line_eV": 2.19, "relaxation_energy_eV": 1.88, "mean_phonon_energy_meV": null, "huang_rhys_factor": null, "classical_barrier_to_nonradiative_capture_eV": null, "emission_peak_if_radiative_eV": null, "emission_width_at_300_K_eV": null}}}}, "formation_energy_from_the_elements_in_mid_gap": {"about": "The guest comes from its element at 0 K, and any atom that it replaces returns to its own, so no compound limits their chemical potentials. The Fermi level is in the middle of HSE06's gap, and each method has its own lowest charge there. The elements have r²SCAN's structures and magnetic orders in each method, but for weak moments and moves worth under 0.05 eV, and any change that r²SCAN found in a larger supercell is added in each. Unless it's noted otherwise, the r²SCAN and rev-vdW-DF2 values are VASP's, shifted by our DFT code's difference from it on single points in r²SCAN. The HSE06 value comes from the same code and supercells as its levels, with no dispersion forces. The rev-vdW-DF2 value comes from single points in VASP on r²SCAN's structures and spins, at each charge within 0.5 eV of the lowest in r²SCAN. HSE06's and rev-vdW-DF2's formation energies haven't been checked against measurements. HSE06's value rests on elemental Rh, and a hybrid is poorly suited to a metal with partly filled d bands.", "r²SCAN": {"program": "VASP, shifted towards our DFT code", "charge": 1, "energy_eV": 7.19}, "HSE06": {"program": "our DFT code", "charge": 1, "energy_eV": 6.47, "by_charge_with_fermi_level_at_valence_band_top_eV": {"+3": 3.81, "+2": 4.1, "+1": 4.8, "0": 6.66, "−1": 9.18}}, "rev-vdW-DF2": {"program": "VASP, shifted towards our DFT code", "charge": 1, "energy_eV": 7.46}, "agreement": {"on_the_sign": "they agree", "spread_eV": 0.99, "spread_as_percent_of_the_mean_size": 14}}, "explaining_quantities": {"about": "These are for the first supercell, and the charges that came out stable, except those whose energy is only an estimate. Each functional relaxes from the last one's structure, and stops once it's predicted to gain under 8 meV more (16 in r²SCAN, after its first step), so distances may be a few hundredths of an Å off its own minimum, or still the last one's. One k-point can split bonds that should be equal, by as much as 6% for a soft centre in a narrow gap, and so a splitting of that size doesn't show a real distortion. A guest's move off its site may be false too. Orbitals are Kohn–Sham ones at the supercell's one k-point, which misses the band edges, and count from that functional's own valence-band top with no correction for the cell's charge, so they aren't transition levels. The nearest atoms needn't all be bonded.", "host_band_edges_on_r²SCAN's_structure_with_the_mean_potentials_aligned": {"r²SCAN": {"valence_band_top_eV": 0.0, "conduction_band_bottom_eV": 2.18}, "HSE06": {"valence_band_top_eV": -0.72, "conduction_band_bottom_eV": 2.58}}, "r²SCAN": {"moments_and_shares": "within VASP's atomic spheres", "nearest_atoms_of_the_replaced_atom_Å": {"O": [2.8, 2.8, 2.81, 2.81, 2.81, 2.81, 2.81, 2.81, 2.91, 2.91, 2.92, 2.92]}, "by_charge": {"+3": {"nearest_atoms_Å": {"O": [1.92, 1.95, 1.95, 2.03, 2.03, 2.96, 3.08], "Ti": [2.91, 3.15, 3.17, 3.42], "Ba": [3.26]}, "guest_off_its_site_Å": 1.04, "largest_move_of_a_host_atom_Å": 0.8, "the_cell's_moment_μB": 0, "highest_filled_orbital": {"eV": -0.37, "percent_on_the_guest": 24}, "lowest_empty_orbital": {"eV": 0.44, "percent_on_the_guest": 51}}, "+2": {"nearest_atoms_Å": {"O": [1.91, 1.98, 2.01, 2.09, 2.11, 3.13, 3.31, 3.46, 3.48], "Ti": [2.9, 2.91], "Ba": [3.43]}, "guest_off_its_site_Å": 1.02, "largest_move_of_a_host_atom_Å": 0.49, "the_cell's_moment_μB": 1, "moment_on_the_guest_μB": 0.64, "highest_filled_orbital": {"eV": -0.3, "percent_on_the_guest": 44}, "lowest_empty_orbital": {"eV": 0.29, "percent_on_the_guest": 63}}, "+1": {"nearest_atoms_Å": {"O": [1.92, 2.1, 2.12, 2.15, 2.16, 3.14, 3.25, 3.47, 3.49], "Ti": [2.87, 2.88], "Ba": [3.39]}, "guest_off_its_site_Å": 1.01, "largest_move_of_a_host_atom_Å": 0.38, "the_cell's_moment_μB": 0, "highest_filled_orbital": {"eV": 0.11, "percent_on_the_guest": 67}, "lowest_empty_orbital": {"percent_on_the_guest": 59}}, "0": {"nearest_atoms_Å": {"O": [2.0, 2.02, 2.08, 2.09, 3.22, 3.23, 3.24], "Ti": [2.9, 2.96, 3.0, 3.0], "Ba": [2.93]}, "guest_off_its_site_Å": 1.38, "largest_move_of_a_host_atom_Å": 0.2, "the_cell's_moment_μB": 1, "moment_on_the_guest_μB": 0.82, "highest_filled_orbital": {"eV": 1.06, "percent_on_the_guest": 78}, "lowest_empty_orbital": {"eV": 2.03, "percent_on_the_guest": 77}}, "-1": {"nearest_atoms_Å": {"O": [2.07, 2.07, 2.07, 2.07, 3.34, 3.36, 3.37], "Ti": [2.77, 2.84, 2.89, 2.91], "Ba": [2.78]}, "guest_off_its_site_Å": 1.64, "largest_move_of_a_host_atom_Å": 0.31, "the_cell's_moment_μB": 0, "highest_filled_orbital": {"eV": 1.33, "percent_on_the_guest": 79}, "lowest_empty_orbital": {"eV": 2.62, "percent_on_the_guest": 2}}}}, "HSE06": {"moments_and_shares": "Hirshfeld's and Voronoi's, in our DFT code", "nearest_atoms_of_the_replaced_atom_Å": {"O": [2.78, 2.79, 2.79, 2.79, 2.81, 2.81, 2.82, 2.82, 2.93, 2.93, 2.93, 2.94]}, "by_charge": {"+3": {"nearest_atoms_Å": {"O": [1.86, 1.92, 1.92, 1.98, 1.99, 3.06, 3.12], "Ti": [2.9, 3.16, 3.17, 3.42], "Ba": [3.23]}, "guest_off_its_site_Å": 1.08, "largest_move_of_a_host_atom_Å": 0.88, "the_cell's_moment_μB": 0, "highest_filled_orbital": {"eV": -0.43, "percent_on_the_guest": 4}, "lowest_empty_orbital": {"eV": 1.66, "percent_on_the_guest": 46}}, "+2": {"nearest_atoms_Å": {"O": [1.88, 1.92, 1.94, 2.09, 2.11, 3.15, 3.35, 3.49], "Ti": [2.9, 2.91, 3.5], "Ba": [3.44]}, "guest_off_its_site_Å": 1.04, "largest_move_of_a_host_atom_Å": 0.54, "the_cell's_moment_μB": 1, "moment_on_the_guest_μB": 0.65, "highest_filled_orbital": {"eV": -0.46, "percent_on_the_guest": 7}, "lowest_empty_orbital": {"eV": 1.62, "percent_on_the_guest": 56}}, "+1": {"nearest_atoms_Å": {"O": [1.9, 2.07, 2.08, 2.14, 3.16, 3.29, 3.5], "Ti": [2.87, 2.88, 3.45], "Ba": [3.39]}, "guest_off_its_site_Å": 1.03, "largest_move_of_a_host_atom_Å": 0.41, "the_cell's_moment_μB": 0, "highest_filled_orbital": {"eV": -0.06, "percent_on_the_guest": 49}, "lowest_empty_orbital": {"eV": 3.53, "percent_on_the_guest": 51}}, "0": {"nearest_atoms_Å": {"O": [1.98, 1.99, 2.07, 2.07, 3.28, 3.28, 3.29], "Ti": [2.91, 2.96, 2.99, 3.0], "Ba": [2.94]}, "guest_off_its_site_Å": 1.43, "largest_move_of_a_host_atom_Å": 0.25, "the_cell's_moment_μB": 1, "moment_on_the_guest_μB": 0.82, "highest_filled_orbital": {"eV": 0.92, "percent_on_the_guest": 67}, "lowest_empty_orbital": {"eV": 3.63, "percent_on_the_guest": 66}}, "-1": {"nearest_atoms_Å": {"O": [2.06, 2.06, 2.06, 2.07, 3.39, 3.41, 3.42], "Ti": [2.76, 2.83, 2.89, 2.91], "Ba": [2.78]}, "guest_off_its_site_Å": 1.68, "largest_move_of_a_host_atom_Å": 0.34, "the_cell's_moment_μB": 0, "highest_filled_orbital": {"eV": 1.44, "percent_on_the_guest": 78}, "lowest_empty_orbital": {"eV": 3.84, "percent_on_the_guest": 1}}}}, "DD-RSH-CAM": {"moments_and_shares": "Hirshfeld's and Voronoi's, in our DFT code", "nearest_atoms_of_the_replaced_atom_Å": {"O": [2.78, 2.79, 2.79, 2.79, 2.81, 2.81, 2.82, 2.82, 2.93, 2.93, 2.93, 2.94]}, "by_charge": {"+3": {"nearest_atoms_Å": {"O": [1.67, 1.95, 1.96, 1.97, 1.97, 3.22, 3.26], "Ti": [3.03, 3.07, 3.07, 3.1], "Ba": [3.06]}, "guest_off_its_site_Å": 1.32, "largest_move_of_a_host_atom_Å": 2.46, "the_cell's_moment_μB": 2, "moment_on_the_guest_μB": 0.88, "highest_filled_orbital": {"eV": -0.09, "percent_on_the_guest": 27}, "lowest_empty_orbital": {"eV": 4.03, "percent_on_the_guest": 40}}, "+2": {"nearest_atoms_Å": {"O": [1.87, 1.9, 1.93, 2.09, 2.11, 3.16, 3.36], "Ti": [2.89, 2.9, 3.49], "Ba": [3.43, 3.5]}, "guest_off_its_site_Å": 1.06, "largest_move_of_a_host_atom_Å": 0.56, "the_cell's_moment_μB": 1, "moment_on_the_guest_μB": 0.72, "highest_filled_orbital": {"eV": -0.44, "percent_on_the_guest": 2}, "lowest_empty_orbital": {"eV": 2.65, "percent_on_the_guest": 59}}, "+1": {"nearest_atoms_Å": {"O": [1.89, 2.04, 2.06, 2.14, 3.16, 3.29, 3.5], "Ti": [2.87, 2.88, 3.45], "Ba": [3.4]}, "guest_off_its_site_Å": 1.03, "largest_move_of_a_host_atom_Å": 0.43, "the_cell's_moment_μB": 0, "highest_filled_orbital": {"eV": -0.24, "percent_on_the_guest": 40}, "lowest_empty_orbital": {"eV": 4.54, "percent_on_the_guest": 50}}, "0": {"nearest_atoms_Å": {"O": [1.98, 1.99, 2.06, 2.07, 3.27, 3.29, 3.29], "Ti": [2.92, 2.97, 2.99, 3.0], "Ba": [2.94]}, "guest_off_its_site_Å": 1.42, "largest_move_of_a_host_atom_Å": 0.25, "the_cell's_moment_μB": 1, "moment_on_the_guest_μB": 0.86, "highest_filled_orbital": {"eV": 0.85, "percent_on_the_guest": 65}, "lowest_empty_orbital": {"eV": 4.8, "percent_on_the_guest": 0}}, "-1": {"nearest_atoms_Å": {"O": [2.06, 2.06, 2.06, 2.06, 3.4, 3.41, 3.43], "Ba": [2.78], "Ti": [2.78, 2.84, 2.89, 2.9]}, "guest_off_its_site_Å": 1.67, "largest_move_of_a_host_atom_Å": 0.34, "the_cell's_moment_μB": 0, "highest_filled_orbital": {"eV": 1.67, "percent_on_the_guest": 79}, "lowest_empty_orbital": {"eV": 4.83, "percent_on_the_guest": 1}}}}}, "structure": {"host": {"relaxed_in": "r²SCAN", "relaxed_by": "our DFT code", "cell": {"a": 3.972, "c": 4.113}, "sites": [["Ba", "1a", 0, 0, 0], ["Ti", "1b", 0.5, 0.5, 0.4818], ["O", "1b", 0.5, 0.5, 0.0394], ["O", "2c", 0.5, 0, 0.5223]], "starting_structure": "a measured one from the Crystallography Open Database"}, "defect_in_r²SCAN": {"supercell_vectors_Å": [[-3.972, -7.944, -4.113], [3.972, -7.944, 4.113], [-7.944, 3.972, 4.113]], "the_16_nearest_atoms_from_the_guest_by_charge_Å": {"+3": [["O", 1.2, -1.19, 0.92], ["O", -0.21, -1.62, -1.06], ["O", 1.63, 0.24, -1.04], ["O", -0.16, 1.89, -0.7], ["O", -1.88, 0.19, -0.76], ["Ti", 1.89, -1.85, -1.23], ["O", -2.12, -1.74, 1.12], ["O", 1.8, 2.21, 1.14], ["Ti", -2.3, -1.82, -1.16], ["Ti", 1.82, 2.34, -1.13], ["Ba", -0.22, 0.27, -3.24], ["Ti", -2.26, 2.32, -1.09], ["O", -2.25, 2.31, 1.14], ["O", -0.21, -1.77, 3.23], ["O", 1.79, 0.28, 3.22], ["Ba", -0.22, -3.69, 1.01]], "+2": [["O", 0.01, -1.4, -1.3], ["O", -1.53, 0.67, -1.06], ["O", 1.56, 0.66, -1.07], ["O", -1.56, -1.08, 0.86], ["O", 1.59, -1.09, 0.85], ["Ti", -2.07, -1.4, -1.46], ["Ti", 2.09, -1.4, -1.46], ["O", 0.01, 2.86, -1.28], ["O", 0.03, -1.25, 3.06], ["Ba", -0.01, -3.35, 0.74], ["O", 1.98, 2.71, 0.84], ["O", -1.99, 2.73, 0.87], ["Ba", 0.0, 0.71, -3.45], ["Ti", 1.85, -1.19, 2.78], ["O", 2.01, 0.73, 2.9], ["Ti", 1.87, 2.78, -1.36]], "+1": [["O", 0.01, -1.37, -1.34], ["O", -1.64, 0.68, -1.13], ["O", 1.66, 0.69, -1.13], ["O", -1.65, -1.09, 0.82], ["O", 1.67, -1.1, 0.81], ["Ti", -2.08, -1.34, -1.47], ["Ti", 2.08, -1.34, -1.47], ["O", 0.01, 2.86, -1.3], ["O", 0.02, -1.25, 3.0], ["Ba", -0.01, -3.31, 0.71], ["O", 1.98, 2.73, 0.82], ["O", -1.99, 2.74, 0.84], ["Ti", 1.87, -1.19, 2.71], ["Ba", 0.0, 0.73, -3.45], ["Ti", -1.95, -1.25, 2.72], ["Ti", 1.86, 2.74, -1.38]], "0": [["O", -1.93, 0.0, -0.51], ["O", 1.95, -0.01, -0.5], ["O", -0.01, -2.03, -0.47], ["O", -0.03, 2.04, -0.45], ["Ti", 1.96, 2.03, -0.68], ["Ba", -0.02, 0.0, -2.93], ["Ti", 2.0, -2.06, -0.71], ["Ti", -2.06, 2.06, -0.71], ["Ti", -2.05, -2.07, -0.72], ["O", 2.01, 2.01, 1.51], ["O", 2.0, -2.04, 1.51], ["O", -2.04, -2.03, 1.48], ["O", -2.06, 2.02, 1.51], ["O", 1.93, 1.97, -2.51], ["O", 1.94, -1.98, -2.54], ["O", -1.98, 1.97, -2.55]], "-1": [["O", -2.05, -0.01, -0.23], ["O", 2.05, -0.02, -0.21], ["O", -0.05, 2.06, -0.21], ["O", -0.03, -2.05, -0.23], ["Ti", 1.93, 1.95, -0.42], ["Ba", -0.03, 0.0, -2.78], ["Ti", 1.97, -2.0, -0.44], ["Ti", -2.04, 2.0, -0.44], ["Ti", -2.04, -2.02, -0.45], ["O", 2.0, 2.02, 1.77], ["O", 2.0, -2.05, 1.77], ["O", -2.05, -2.03, 1.73], ["O", -2.08, 2.02, 1.77], ["O", 1.92, 1.94, -2.26], ["O", 1.92, -1.97, -2.29], ["O", -1.99, 1.94, -2.3]]}}}, "notes": {"on all the methods": ["By its imaginary polar vibration the perfect crystal would distort at 0 K, and these numbers are for the undistorted form.", "Charges from +3 to −1 were calculated, in a supercell of 60 atoms whose images lie 9.8 Å apart. There, at one mean-value k-point, away from Γ, VASP relaxed 103 defect structures with PBEsol, and then, with r²SCAN, the best at each charge that the defect held. A relaxation stops, often at its first step in the second functional, once it is predicted to gain under 4 meV more in the first or 8 meV in the second (16 after its first step), and that gain is counted. One that runs out of steps may have up to 50 meV left. The size correction (after Kumagai and Oba) uses a static permittivity taken as 21 to over 200 by axis. In our DFT code's perturbation theory with r²SCAN a polar vibration is imaginary, at 130i cm⁻¹, so the crystal has no static permittivity of its own, and that vibration is taken as real and very soft. Of the structures in PBEsol, 60 began from random distortions, at charges of +3, +2, +1, 0 and −1. Where PBEsol left other forms near the best there, the lowest few were relaxed in r²SCAN too. Last, eight in PBEsol began from the best structure of a nearby charge. That stage found no clearly lower state that is counted.", "Only the nearest neighbours are listed, so longer bonds may be left out.", "Every value leaves out spin–orbit coupling, which in r²SCAN hardly changes the host's gap.", "The host was relaxed with its symmetry kept. On a coarser k-mesh that both codes took, VASP's gap with the supercell's PAW files differs from our DFT code's in HSE06 by −0.095 eV (−2.9%), and in DD-RSH-CAM by −0.104 eV (−2.4%). The conduction-band bottom is set by our DFT code's gap, so depths below it from VASP's cells would change by as much against VASP's own.", "DD-RSH-CAM's share of exact exchange comes from the electronic permittivity in r²SCAN, and wasn't made self-consistent. Fitted to the screening in the random-phase approximation on r²SCAN's bands, its inverse range is 1.45 Å⁻¹.", "The search can still miss a lower structure. In 91 settled defects of a random sample, twelve further random starting structures at each charge that they held lowered the least energy at some Fermi level by over 0.1 eV in 11, in r²SCAN's first supercell. The median of those falls was 0.4 eV (17% of the gap), and the largest 1.9 eV. Counting unstable charges too, 27 of 424 states fell by over 0.1 eV. This record's values include no such further random structures.", "To scale any error here, 0.1 eV is 3% of this crystal's gap in HSE06. The tests and other runs of ours that the methods' notes cite mostly used earlier builds of the programs."], "on r²SCAN": ["Aligned by the mean electrostatic potential, HSE06's valence-band top lies 0.73 eV below r²SCAN's, and its conduction-band bottom 0.40 eV above r²SCAN's, whose gap is 2.18 eV with the supercell's settings. Unless it is said below, a deep level stays put while those edges move, so its depth changes by that edge's shift.", "With r²SCAN, VASP also relaxed the states that are stable or nearly so in a larger supercell, of 130 atoms whose images lie 12.6 Å apart, and corrected them likewise. That changed their energies by −0.04 eV at +3, −0.04 eV at +2, 0.00 eV at +1, −0.02 eV at 0 and 0.00 eV at −1. The results include those changes, while the structures and the relaxation that follows a capture are the first cell's. Any other charge takes the change of the nearest one that was repeated. Counting from the valence-band top, the first cell alone gave (+3/+2) at 0.58 eV; (+2/+1) at 0.85 eV; (+1/0) at 2.15 eV; (0/−1) at 2.44 eV.", "At a charge of +1, it has 5 O at 1.92 to 2.16 Å, where Ba had 12 O at 2.79 to 2.93 Å (of which 7 O are now 3.14 to 3.95 Å away), and lies 1.0 Å off the site. At a charge of 0, with one unpaired electron and 81% of the atoms' spin on one Rh, it has 4 O at 2.00 to 2.09 Å, where Ba had 12 O at 2.79 to 2.93 Å (of which 8 O are now 3.22 to 4.07 Å away), and lies 1.4 Å off the site. At a charge of +2, with one unpaired electron and 62% of the atoms' spin on one Rh, it has 5 O at 1.91 to 2.11 Å, where Ba had 12 O at 2.79 to 2.93 Å (of which 7 O are now 3.13 to 3.96 Å away), and lies 1.0 Å off the site. At a charge of +3, it has 6 O at 1.92 to 2.96 Å, where Ba had 12 O at 2.79 to 2.93 Å (of which 6 O are now 3.08 to 3.89 Å away), and lies 1.0 Å off the site, and one O atom has moved 0.8 Å towards the defect's site. At a charge of −1, it has 4 O at 2.07 Å, where Ba had 12 O at 2.79 to 2.93 Å (of which 8 O are now 3.34 to 4.30 Å away), and lies 1.6 Å off the site.", "Its luminescence isn't settled, since in one parabola the forces would account for under half of the relaxation within the cell (as where a bond forms or breaks, or more rarely where one k-point sets the two states' unlike orientations apart in energy). The atoms then move, by 10.9 amu^½ Å in mass-weighted distance. Any error in HSE06's gap passes into these energies. The two charges' structures weren't found in matching places and orientations, and copies that are alike in the crystal can differ in energy in this supercell at its one k-point. So the final state was relaxed again from its copy nearest the initial structure, and ended 0.08 eV higher.", "Where Rh has a partly filled d or f shell, its levels are less sure, since r²SCAN misplaces such a shell.", "O₂ is taken as no richer than at 1000 K and 1 bar, and all else is at 0 K. With the Fermi level less than 0.43 eV above the valence-band top its energy is below zero, so it would form until it had pushed the Fermi level back.", "The level (+3/+2) lies inside r²SCAN's own valence band, and would leave the gap if it moved with that edge to HSE06's. In such a compound of Ti, HSE06's gap may be too wide as well as too narrow, and the levels' depths err with it. The edges' error also passes into the formation energies of charged states, and of those with a shallow or localised carrier.", "The chemical potentials rest on energies at 0 K in r²SCAN, by our DFT code, of the elements, the host and any competing phases, each relaxed within its symmetry and searched for lower magnetic states in small cells. Those phases were picked from lists of known and predicted crystals by earlier calculations and learned potentials' estimates, so one may have been missed. Unmeasured cells that seem to be only the host with a little of the guest weren't counted.", "The potentials depend on a compound of which our lists have no measured structure. If it isn't really so stable, the defect would usually cost less.", "No charge more positive than +3 was calculated, though it may reach one, so a level may be missing, and the formation energy too high."], "on HSE06": ["Our DFT code then relaxed the perfect cell and seven of the defect's structures in HSE06, on the same lattice. The perfect cell's atoms moved by up to 0.03 Å, which gained 0.16 eV, and the defect's structures were given the same moves beforehand. The valence-band top and the gap of 3.35 eV are HSE06's by our DFT code for the crystal's own cell, whose atoms were relaxed likewise, but on a k-mesh and with its symmetry kept. That widened the gap by 0.04 eV.", "At each structure's end our DFT code searched for a lower electronic state, with the net spin free. The atoms were held in that search, so it can miss a state that is lower only once they have moved. For the states that count it found none more than 0.03 eV lower.", "At a charge of +3 the defect was also relaxed from the structure and spin that it has in DD-RSH-CAM, which gave no clearly lower state that it holds tightly.", "With r²SCAN, VASP also relaxed the states that are stable or nearly so in a larger supercell, of 130 atoms whose images lie 12.6 Å apart, and corrected them likewise. That changed their energies by −0.04 eV at +3, −0.04 eV at +2, 0.00 eV at +1, −0.02 eV at 0 and 0.00 eV at −1. HSE06 wasn't run in that cell, and its energies at those charges are given the same changes. Any other charge takes the change of the nearest one that was repeated.", "As the Fermi level rises through the gap, the defect's charge goes from +3 to +2, then +1, then 0, then −1. (+3/+2) lies 0.29 eV above the valence-band top and 3.06 eV below the conduction-band bottom. (+2/+1) lies 0.69 eV above the valence-band top and 2.65 eV below the conduction-band bottom. (+1/0) lies 1.86 eV above the valence-band top and 1.49 eV below the conduction-band bottom. (0/−1) lies 2.52 eV above the valence-band top and 0.83 eV below the conduction-band bottom.", "At a charge of +1, it has 5 O at 1.90 to 2.14 Å, where Ba had 12 O at 2.78 to 2.94 Å (of which 7 O are now 3.16 to 3.99 Å away), and lies 1.0 Å off the site. At a charge of +2, with one unpaired electron and 62% of the atoms' spin on one Rh, it has 5 O at 1.88 to 2.11 Å, where Ba had 12 O at 2.78 to 2.94 Å (of which 7 O are now 3.15 to 4.00 Å away), and lies 1.0 Å off the site. At a charge of 0, with one unpaired electron and 80% of the atoms' spin on one Rh, it has 4 O at 1.98 to 2.07 Å, where Ba had 12 O at 2.78 to 2.94 Å (of which 8 O are now 3.28 to 4.12 Å away), and lies 1.4 Å off the site. At a charge of +3, it has 5 O at 1.86 to 1.99 Å, where Ba had 12 O at 2.78 to 2.94 Å (of which 7 O are now 3.06 to 3.95 Å away), and lies 1.1 Å off the site, and one O atom has moved 0.9 Å towards the defect's site. At a charge of −1, it has 4 O at 2.06 Å, where Ba had 12 O at 2.78 to 2.94 Å (of which 8 O are now 3.39 to 4.36 Å away), and lies 1.7 Å off the site.", "The defect's own relaxation in HSE06 gained 0.15 eV at +3, 0.15 eV at +2, 0.11 eV at +1, 0.05 eV at 0 and 0.02 eV at −1.", "At a charge of 0 the defect can capture a hole from the valence-band top, which frees 1.86 eV. The atoms then move, by 11.5 amu^½ Å in mass-weighted distance, and give 1.79 eV to phonons, so the emission peaks at 0.07 eV. Of that relaxation, 0.36 eV is the correction for the cell's size, mostly for the ions' polarisation beyond it. The motion and its forces are only those within the cell. Any error in HSE06's gap passes into these energies. So this capture's relaxation probably includes a step from one well to another, which one pair of parabolas doesn't describe, and no phonon energy, Huang–Rhys factor, barrier or width is given. This isn't the light of a transition within Rh's own d or f shells, which wasn't calculated. By these energies so much of what the capture frees goes to phonons that it would hardly give light, so its peak is only for information. This hybrid's light, as it's calculated here, wasn't checked against measurement.", "Where Rh has a partly filled d or f shell, its levels are less sure, since its starting structures and spins come from semilocal functionals, and a hybrid too can misplace such a shell. That near the valence-band top, and at so high a charge, (+3/+2) may not lie in the gap at all, given the error of the correction for the cell's size.", "In such a compound of Ti, HSE06's gap may be too wide as well as too narrow, and the levels' depths err with it."], "on DD-RSH-CAM": ["Our DFT code then relaxed the perfect cell and six of the defect's structures in DD-RSH-CAM, on the same lattice. The perfect cell's atoms moved by up to 0.04 Å, which gained 0.24 eV, and the defect's structures were given the same moves beforehand. The valence-band top and the gap of 4.31 eV are DD-RSH-CAM's by our DFT code for the crystal's own cell, whose atoms were relaxed likewise, but on a k-mesh and with its symmetry kept. That widened the gap by 0.05 eV. DD-RSH-CAM's share of exact exchange falls from 100% at short range to 18% at long range, which is the inverse of the crystal's electronic permittivity, and is half way between at 0.3 Å. Where a band edge is made of d levels whose shell isn't full, DD-RSH-CAM's gap can be far too wide: by 1 to 3 eV in the monoxides from MnO to NiO (Liu et al., 2020, J. Phys.: Condens. Matter 32, 015502). In our tests it is 0.7 eV too wide in TiO₂, whose shell is empty, and in LiCoO₂, whose cobalt has no moment, it is 6.5 eV where HSE06 gives 4.2.", "At each structure's end our DFT code searched for a lower electronic state, with the net spin free. The atoms were held in that search, so it can miss a state that is lower only once they have moved. For the states that count it found none more than 0.03 eV lower.", "With r²SCAN, VASP also relaxed the states that are stable or nearly so in a larger supercell, of 130 atoms whose images lie 12.6 Å apart, and corrected them likewise. That changed their energies by −0.04 eV at +3, −0.04 eV at +2, 0.00 eV at +1, −0.02 eV at 0 and 0.00 eV at −1. DD-RSH-CAM wasn't run in that cell, and its energies at those charges are given the same changes. Any other charge takes the change of the nearest one that was repeated.", "That puts (+3/+2) 2.72 eV, (+2/+1) 2.43 eV, (+1/0) 1.18 eV and (0/−1) 0.85 eV below HSE06's conduction-band bottom.", "At a charge of +1, it has 5 O at 1.89 to 2.14 Å, where Ba had 12 O at 2.77 to 2.95 Å (of which 7 O are now 3.16 to 4.00 Å away), and lies 1.0 Å off the site. At a charge of +2, with one unpaired electron and 64% of the atoms' spin on one Rh, it has 5 O at 1.87 to 2.11 Å, where Ba had 12 O at 2.77 to 2.95 Å (of which 7 O are now 3.16 to 4.02 Å away), and lies 1.1 Å off the site. At a charge of 0, with one unpaired electron and 82% of the atoms' spin on one Rh, it has 4 O at 1.98 to 2.07 Å, where Ba had 12 O at 2.77 to 2.95 Å (of which 8 O are now 3.27 to 4.11 Å away), and lies 1.4 Å off the site. At a charge of +3, with two unpaired electrons and 87% of the atoms' spin on one Rh and one O, it has 5 O at 1.67 to 1.97 Å, where Ba had 12 O at 2.77 to 2.95 Å (of which 7 O are now 3.22 to 4.10 Å away), and lies 1.3 Å off the site, and one O atom has moved 2.5 Å towards the defect's site. At a charge of −1, it has 4 O at 2.06 Å, where Ba had 12 O at 2.77 to 2.95 Å (of which 8 O are now 3.40 to 4.34 Å away), and lies 1.7 Å off the site.", "The defect's own relaxation in DD-RSH-CAM gained 0.46 eV at +3, 0.25 eV at +2, 0.15 eV at +1, 0.06 eV at 0 and 0.03 eV at −1.", "At a charge of 0 the defect can capture a hole from the valence-band top, which frees 2.19 eV. The atoms then move, by 11.6 amu^½ Å in mass-weighted distance, and give 1.88 eV to phonons, so the emission peaks at 0.31 eV. Of that relaxation, 0.36 eV is the correction for the cell's size, mostly for the ions' polarisation beyond it. The motion and its forces are only those within the cell. Any error in DD-RSH-CAM's gap passes into these energies. So this capture's relaxation probably includes a step from one well to another, which one pair of parabolas doesn't describe, and no phonon energy, Huang–Rhys factor, barrier or width is given. This isn't the light of a transition within Rh's own d or f shells, which wasn't calculated. By these energies so much of what the capture frees goes to phonons that it would hardly give light, so its peak is only for information. This hybrid's light, as it's calculated here, wasn't checked against measurement.", "Where Rh has a partly filled d or f shell, its levels are less sure, since its starting structures and spins come from semilocal functionals, and a hybrid too can misplace such a shell.", "The search can miss holes that are trapped on separate anions, and the hybrid was given a further start for them only where its notes say so, on one choice of atoms. So a state with several holes may lie lower than any here, by some tenths of an eV or more, which would move or add levels on the valence band's side.", "No charge more positive than +3 was calculated, though it may reach one, so a level may be missing, and the formation energy too high."]}, "run_times": ["HSE06 single point, with a search for lower states, in our DFT code, 2 runs (60 atoms): 167 to 219 s each on 8 vCPUs (AMD EPYC).", "HSE06 relaxation, with a search for lower states, in our DFT code, 8 runs (60 atoms): 163 to 3,933 s each on 8 vCPUs (AMD EPYC, Intel Xeon).", "HSE06 band edges of the host in our DFT code (5 atoms): 8 s on 16 vCPUs (AMD EPYC).", "HSE06 relaxation of the host's own cell in our DFT code (5 atoms): 14 s on 8 vCPUs (AMD EPYC).", "HSE06 band edges of the host in our DFT code (5 atoms): 40 s on 8 vCPUs (Intel Xeon).", "DD-RSH-CAM single point, with a search for lower states, in our DFT code, 2 runs (60 atoms): 339 to 344 s each on 8 vCPUs (AMD EPYC, Intel Xeon).", "DD-RSH-CAM relaxation, with a search for lower states, in our DFT code, 7 runs (60 atoms): 299 to 6,398 s each on 8 vCPUs (AMD EPYC, Intel Xeon).", "DD-RSH-CAM band edges of the host in our DFT code (5 atoms): 9 s on 16 vCPUs (AMD EPYC).", "DD-RSH-CAM relaxation of the host's own cell in our DFT code (5 atoms): 21 s on 8 vCPUs (AMD EPYC).", "DD-RSH-CAM band edges of the host in our DFT code (5 atoms): 21 s on 8 vCPUs (AMD EPYC).", "HSE06 single point of a reference in our DFT code, 2 runs (1 atoms): 18 to 19 s each on 8 vCPUs (AMD EPYC).", "r²SCAN single point, with a search for lower states, in our DFT code, 6 runs (60 atoms): 29 to 150 s each on 8 vCPUs (AMD EPYC, Intel Xeon).", "r²SCAN single point of a reference in our DFT code, 2 runs (1 atoms): 2 to 3 s each on 8 vCPUs (AMD EPYC).", "G₀W₀ of the host in our DFT code (5 atoms): 9 s on 16 vCPUs (AMD EPYC).", "G₀W₀ of a doped supercell in our DFT code, 3 runs (60 atoms): 47 to 117 s each on 16 vCPUs (AMD EPYC, Intel Xeon)."]}